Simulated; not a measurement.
{"material": "amorphous Hf oxynitride with 35% N", "nominal_atomic_percent": {"Hf": 37.01, "N": 22.05, "O": 40.94}, "how_its_cells_were_made": "The learned potential PET-MAD-S 1.6 cooled 6 melts of about 100 atoms (starting temperature 4400 to 4500 K) at 96 to 300 K/ps, with its pressure corrected to DFT's, to 45% of their starting temperature, and then to 300 K in a few ps. VASP, in r²SCAN+rVV10 without spin, then relaxed each glass's atoms and volume at 0 K. Springs kept the hot anions from pairing. So fast a quench leaves more disorder than a real glass has, and the composition may really crystallise or unmix.", "cells": 6, "density": {"method": "The volume that VASP's r²SCAN+rVV10 gave after the learned potential's quench.", "known_error": "It was 4% from the measured density (root mean square) in 45 oxide glasses and dense films.", "g_per_cm3": 10.0}, "thermal_conductivity": {"method": "Calculated by the harmonic theory of Allen and Feldman, in r²SCAN+rVV10 without spin, by our plane-wave PAW DFT code. That relaxed each cell's atoms again at its volume, to 0.003 eV/Å, and found its force constants by perturbation theory, at 500 eV and Γ. They were interpolated to 4×4×4 wavevectors, with the long-ranged forces of the Born charges. A mode's diffusivity sums its couplings to the others by the heat flux, and we gave that sum's delta function a Gaussian's standard deviation of 1.1 meV, which is four spacings of the lower half of the modes. The modes have Bose–Einstein statistics, and the structure is frozen at every temperature. Anharmonicity, the long free paths of sound waves, any electrons' heat and a film's interfaces are left out.", "known_error": "It usually reads low, and it failed its check on films. For about 55 bulk oxide glasses at room temperature, it gave a median 0.8 of the measured value, and 0.65 to 1.1 for eight in ten. About a quarter of those were measured as diffusivities, which we multiplied by our own heat capacities. For 19 oxide and nitride films the median was 0.8 too, but that range was 0.5 to 1.6, and it predicted the changes between one laboratory's films no better than assuming none. In–Zn and In–Ga–Zn oxides read 0.45 to 0.75, and no oxide of Hf or Zr could be checked. Other temperatures are nearly unchecked, and the cold values can be much lower still, as Si₃N₄'s was at 100 K.", "numerical_tests": "In tests on three to fourteen oxide cells each, other k-points, a higher cutoff or HSE06 moved the value at 300 K by under 2%. Twice the atoms moved Al₂O₃'s by 2%, and SiO₂'s by −1 ± 8%. VASP's force constants, with our own sum, agreed within 3% in two cells.", "at_300_k_w_per_m_k": 0.827, "its_standard_error_over_the_cells": 0.02, "by_cell_at_300_k_w_per_m_k": {"1": 0.775, "2": 0.875, "3": 0.787, "4": 0.886, "5": 0.813, "6": 0.83}, "thermal_diffusivity_at_300_k_mm2_per_s": 0.331, "by_temperature_w_per_m_k": {"100 K": 0.42, "150 K": 0.568, "200 K": 0.682, "250 K": 0.766, "300 K": 0.827, "400 K": 0.905, "500 K": 0.948, "600 K": 0.974}}, "minimum_thermal_conductivity": {"method": "Cahill and Pohl's formula, for comparison, with the speeds of sound from Voigt's averages of VASP's r²SCAN+rVV10 elastic constants. For those a learned potential proposed how the ions follow a strain.", "known_error": "For about 75 oxides and nitrides, the value at 300 K was a median 1.0 times the measured one, and 0.7 to 1.6 for eight in ten. Such cells' Young's moduli average about a fifth under the measured ones, so the speeds are probably a tenth low.", "longitudinal_and_transverse_speeds_km_per_s": [4.78, 2.51], "at_300_k_w_per_m_k": 0.91, "at_high_temperature_w_per_m_k": 1.0}, "thermodynamics": {"method": "Our harmonic sums over the same r²SCAN+rVV10 modes of our DFT code, at constant volume.", "known_error": "They weren't checked against measurements. They leave out anharmonicity, expansion, the glass transition and the configurational entropy.", "heat_capacity_j_per_g_k": {"100 K": 0.11, "150 K": 0.159, "200 K": 0.198, "250 K": 0.228, "300 K": 0.25, "400 K": 0.278, "500 K": 0.294, "600 K": 0.304}, "vibrational_entropy_at_300_k_j_per_k_and_mole_of_atoms": 20.8, "zero_point_energy_mev_per_atom": 67.3}, "vibrations": {"method": "Our sums over the same harmonic r²SCAN+rVV10 modes and Allen–Feldman diffusivities of our DFT code, with the cells pooled. A participation ratio is 1 where all atoms share a mode's energy equally.", "known_error": "They weren't checked against measurements. In four cells of various glasses, VASP's wavenumbers agreed within about 5 cm⁻¹ (root mean square). So small a cell describes the lowest band poorly, and overstates a localised mode's participation ratio.", "columns": ["per cent of the modes", "their mean diffusivity in mm²/s", "per cent of the conductivity at 300 K", "their mean participation ratio at Γ", "per cent of the infrared intensity at Γ, by the Born charges of every cell"], "by_wavenumber_per_cm": {"0 to 50": [2.0, 0.762, 5.9, 0.19, 0.2], "50 to 100": [9.2, 0.447, 16.2, 0.25, 0.8], "100 to 150": [11.7, 0.383, 17.3, 0.27, 1.2], "150 to 200": [9.5, 0.338, 12.0, 0.3, 2.3], "200 to 250": [7.6, 0.219, 6.0, 0.31, 5.6], "250 to 300": [5.6, 0.227, 4.4, 0.27, 13.8], "300 to 350": [5.7, 0.304, 5.6, 0.28, 13.3], "350 to 400": [5.9, 0.322, 5.9, 0.29, 14.7], "400 to 450": [6.5, 0.325, 6.1, 0.29, 10.5], "450 to 500": [6.6, 0.317, 5.5, 0.31, 11.0], "500 to 550": [6.8, 0.29, 4.8, 0.29, 9.1], "550 to 600": [6.0, 0.278, 3.7, 0.27, 6.8], "600 to 650": [4.2, 0.259, 2.2, 0.26, 3.6], "650 to 700": [3.6, 0.286, 1.8, 0.27, 1.9], "700 to 750": [3.8, 0.251, 1.5, 0.21, 1.9], "750 to 800": [3.1, 0.175, 0.8, 0.16, 1.6], "800 to 850": [1.7, 0.108, 0.2, 0.07, 1.3], "850 to 900": [0.4, 0.047, 0.0, 0.03, 0.4], "900 to 950": [0.1, 0.027, 0.0, 0.02, 0.1]}}, "dielectric_response": {"method": "Perturbation theory in r²SCAN+rVV10 by our DFT code, on a shifted 2×2×2 mesh, with the ions' part from the harmonic modes at Γ. One soft mode can dominate that part in a cell, so these are medians over every cell.", "known_error": "These weren't themselves checked against measurements. In 356 oxide cells both constants were a median 2% above those of a method in VASP, whose static constant erred by about 25% against measured oxides. That one was 1.6 to 1.8 times too high for five of nine films with much La or Zr, and only 0.4 to 0.6 of the four highest measured constants, those of Nb₂O₅, SrTa₂O₆, LaLuO₃ and a bismuth borate.", "electronic_dielectric_constant": 5.53, "static_dielectric_constant": 25.2, "mean_born_charges_e": {"Hf": 4.91, "N": -3.25, "O": -2.69}}, "notes_on_the_results": {"remarks": ["1 of the 6 melts showed Bragg peaks at first, and ended amorphous only when cooled again, faster."]}, "run_times": ["r²SCAN+rVV10 relaxation, perturbation theory with a field and Allen–Feldman sums in our DFT code, 6 runs (100 atoms): 907 to 1,111 s each on 16 vCPUs (AMD EPYC)."]}